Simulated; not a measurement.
{"material": "amorphous SiO₂/largely crystalline HfO₂ with an oxide layer of 50% Lu and 50% Nb", "family": "dipole layers between amorphous silica and largely crystalline hafnia", "design": {"dopant": "Nb", "codopant": "Lu", "share": 50}, "added_cations_1e14_per_cm2": {"Lu": 3.63, "Nb": 3.63}, "method": "Learned potentials made this structure. NEP89 quenched the two films, and PET-MAD relaxed them, and then, with every mass set to 25 u, melted the middle of the stack at 5000 K, held it at 3200 K for 4.5 ps, cooled it to 1400 K in 9 ps and then to 100 K, and relaxed it. r²SCAN at 500 eV (PAW, Γ point, dipole correction) then relaxed it for up to 12 steps, towards 0.12 eV/Å. Atoms tagged 0 stayed where the potentials put them, and those tagged 2 moved as one body. The undoped stacks' and crystalline oxides' values were calculated beforehand in the DFT code, with the same PAW files. A threshold shift is the vacuum step of a blank, which is the same stack with a layer of HfO₂, less this stack's.", "check_against_measurements": "This method missed its check: for six elements, differences between mean shifts were 0.32 V off, where 0.25 was allowed and predicting no change gives 0.44. That supports a large change's direction, and not its size. The other quantities are unchecked. No measured shift was compared for Lu. No measured shift was compared for Nb.", "limits": "There is no silicon channel, gate metal or fixed charge, and the layer was put at the interface by hand. The potentials have no explicit long-range electrostatics. PET-MAD's energies favour large dipoles more than r²SCAN's do, so it probably exaggerates differences between layers. The slab's free faces can set its gap. The melt's height is fixed by an assumed volume for each oxide, which the added thickness mostly repeats.", "note": "This is one small glass. Its step scatters from glass to glass by 0.6 to 1.2 V, depending on the layer, so only the mean of many is a prediction. A state's shares are as the DFT code divides it among the atoms, and another division would give other shares.", "zero_of_the_shifts": "The blank only adds HfO₂ to HfO₂, which should shift nothing, yet its vacuum step lies 0.26 ± 0.05 V from that of the stack with no layer, for an unknown cause. So the zero of these shifts is unsure by about that much, and those from the blank were mostly more negative than the measured ones.", "threshold_shift_of_all_cells_V": {"mean": 0.104, "standard_error": 0.074, "cells": 128, "mean_from_the_stack_with_no_layer": 0.369}, "r2SCAN": {"vacuum_step_hafnia_less_silica_eV": -2.141, "slab_gap_eV": 2.803, "highest_filled_state_shares": {"O": 0.94, "Si": 0.03, "Hf": 0.0, "Nb": 0.0, "Lu": 0.03}, "lowest_empty_state_shares": {"O": 0.33, "Si": 0.0, "Hf": 0.04, "Nb": 0.61, "Lu": 0.01}, "threshold_shift_V": 1.345, "largest_force_left_eV_per_angstrom": 0.094, "dopants": {"Lu": {"effective_coordination_number": 4.82, "oxygen_bond_angstrom": 2.204, "share_of_its_oxygens_on_Si": 0.4, "share_of_its_oxygens_on_Hf": 0.3}, "Nb": {"effective_coordination_number": 4.94, "oxygen_bond_angstrom": 1.942, "share_of_its_oxygens_on_Si": 0.21, "share_of_its_oxygens_on_Hf": 0.53}}, "Si_O_Si_bridges": 44, "oxygens_on_one_Si": 8, "O_O_bonds": 0}, "structure_from_the_learned_potentials": {"cell_angstrom": [10.5, 10.5, 29.0], "elements": "O Si O O Si O O O Si O O O Si Si O O Si O O Si Si Si O O O O O O O Si Si O O Si O Si Si O Si O O O O O O O Si O O Si O Si O Si O Si O O O Si O O O Si O O Si Si O O O O O O Hf O O Hf O Hf O Hf O O Hf O O O O O O Hf O O Hf Hf O O Hf O Hf O O O O O O Hf Hf Hf O Hf O Hf Hf O Hf O O O O Hf O O O Hf Hf O O Hf O O O Hf O O Hf O O O Hf O O O O O Nb Lu O Nb O O O O O O Nb O Lu O Nb O O O Lu O Lu O", "tags": "111010011110011110000000011011011100110100001000111110100110100100001011222122221211212122112121111122112111112221121122112212211222121112221221111111111111111111111111", "positions_angstrom": [[2.22, 1.561, 11.962], [9.515, 9.402, 11.771], [6.01, 6.229, 8.878], [5.727, 4.44, 7.119], [4.306, 8.755, 11.342], [9.86, 3.636, 5.719], [4.069, 10.345, 7.457], [9.15, 9.73, 10.233], [7.941, 10.477, 15.221], [8.486, 4.413, 11.213], [8.196, 9.111, 12.668], [3.89, 1.062, 5.115], [5.192, 7.603, 5.903], [6.099, 2.433, 10.221], [0.551, 5.133, 9.861], [3.209, 5.772, 8.967], [1.581, 6.076, 9.098], [2.062, 2.992, 5.468], [9.553, 6.292, 5.877], [6.739, 4.906, 8.276], [4.602, 10.347, 5.912], [10.162, 10.208, 6.345], [0.714, 2.523, 7.655], [4.682, 3.587, 5.031], [3.867, 2.398, 7.374], [8.143, 7.443, 10.336], [2.91, 6.866, 16.242], [0.279, 1.008, 5.547], [9.147, 2.476, 9.302], [8.455, 8.584, 9.233], [3.622, 2.554, 5.754], [1.576, 7.433, 10.058], [4.761, 2.455, 11.206], [6.772, 8.624, 13.324], [6.201, 0.14, 6.08], [4.479, 6.776, 8.747], [1.589, 7.54, 11.68], [0.699, 1.074, 9.93], [4.22, 1.172, 8.399], [3.135, 1.233, 9.559], [7.399, 4.626, 5.143], [4.439, 8.884, 5.205], [8.222, 4.952, 7.59], [5.248, 6.187, 5.108], [5.693, 1.348, 9.06], [1.017, 6.368, 7.584], [5.783, 4.693, 5.526], [9.318, 7.638, 8.212], [1.425, 6.248, 12.605], [0.668, 1.358, 11.482], [4.292, 10.374, 11.374], [3.598, 1.308, 11.103], [0.037, 8.14, 11.916], [8.778, 4.847, 6.043], [7.397, 2.026, 11.109], [7.301, 9.563, 6.582], [8.658, 9.953, 5.804], [8.932, 0.958, 14.526], [5.585, 8.4, 12.27], [10.303, 7.266, 6.968], [6.505, 3.8, 9.453], [10.142, 0.188, 7.899], [4.367, 7.405, 7.273], [8.775, 2.901, 10.862], [7.586, 9.566, 8.185], [0.325, 8.695, 6.314], [10.347, 1.604, 8.666], [0.586, 2.57, 6.04], [0.045, 0.083, 12.353], [6.732, 8.081, 6.18], [6.545, 9.88, 14.431], [4.408, 7.974, 9.921], [8.756, 9.407, 21.955], [5.256, 6.684, 22.154], [1.757, 8.158, 23.54], [3.395, 7.954, 20.181], [3.498, 1.762, 23.964], [0.003, 0.322, 22.434], [5.249, 4.155, 21.957], [0.003, 5.571, 22.441], [8.848, 5.265, 18.447], [5.258, 8.158, 23.544], [3.584, 5.289, 20.23], [8.736, 9.063, 15.536], [7.004, 0.32, 22.441], [2.325, 1.972, 14.758], [7.002, 1.76, 23.969], [7.005, 2.784, 20.17], [0.006, 9.453, 23.907], [1.754, 6.684, 22.152], [10.25, 6.745, 16.475], [8.831, 3.859, 19.846], [1.753, 1.434, 22.148], [4.389, 8.556, 15.326], [8.75, 2.907, 23.545], [1.681, 9.292, 19.881], [3.558, 0.06, 20.267], [5.407, 0.032, 18.374], [7.065, 1.35, 18.684], [1.729, 5.443, 18.398], [1.75, 2.906, 23.541], [7.009, 9.454, 23.917], [1.172, 4.452, 15.386], [6.986, 0.52, 16.479], [3.506, 7.014, 23.964], [6.781, 7.995, 19.814], [0.223, 2.783, 19.726], [5.287, 3.93, 19.801], [10.347, 1.229, 18.414], [3.367, 6.642, 18.617], [0.003, 1.759, 23.965], [3.504, 5.571, 22.439], [8.755, 6.684, 22.153], [3.609, 1.322, 18.54], [1.844, 3.968, 19.812], [8.753, 1.437, 22.152], [10.457, 6.581, 18.584], [0.036, 8.01, 20.041], [3.508, 9.456, 23.915], [0.007, 7.012, 23.968], [8.674, 2.517, 18.301], [8.699, 9.123, 19.843], [5.261, 9.405, 21.959], [5.254, 1.433, 22.155], [6.936, 5.29, 20.172], [8.757, 8.158, 23.542], [7.003, 5.569, 22.442], [0.04, 5.26, 20.322], [1.769, 0.275, 18.486], [3.503, 0.32, 22.438], [6.994, 4.202, 23.918], [1.76, 9.405, 21.954], [4.102, 4.494, 15.422], [5.25, 2.908, 23.543], [7.008, 0.034, 20.321], [10.459, 0.01, 20.307], [5.12, 9.132, 19.888], [8.745, 4.157, 21.96], [7.008, 7.01, 23.969], [1.751, 4.155, 21.958], [7.158, 6.472, 18.438], [10.496, 4.202, 23.914], [3.499, 4.205, 23.915], [3.504, 2.745, 20.06], [10.084, 2.505, 11.799], [7.345, 5.889, 16.363], [5.507, 9.608, 16.514], [5.203, 6.365, 15.734], [6.826, 7.3, 14.255], [8.584, 7.132, 15.544], [0.266, 1.43, 16.581], [1.364, 9.139, 15.228], [2.9, 8.381, 12.104], [5.353, 2.55, 18.267], [6.502, 8.125, 16.935], [8.726, 10.482, 18.396], [2.675, 8.808, 16.461], [9.446, 6.534, 14.056], [0.546, 0.687, 14.75], [4.305, 8.425, 17.957], [2.603, 3.425, 15.814], [1.696, 8.095, 18.105], [3.656, 0.044, 16.62], [2.537, 2.906, 17.713], [9.597, 6.07, 11.106], [8.755, 7.756, 18.302], [1.053, 6.385, 14.741], [5.16, 5.707, 18.11]]}, "structure_after_r2SCAN": {"cell_angstrom": [10.5, 10.5, 29.0], "elements": "O Si O O Si O O O Si O O O Si Si O O Si O O Si Si Si O O O O O O O Si Si O O Si O Si Si O Si O O O O O O O Si O O Si O Si O Si O Si O O O Si O O O Si O O Si Si O O O O O O Hf O O Hf O Hf O Hf O O Hf O O O O O O Hf O O Hf Hf O O Hf O Hf O O O O O O Hf Hf Hf O Hf O Hf Hf O Hf O O O O Hf O O O Hf Hf O O Hf O O O Hf O O Hf O O O Hf O O O O O Nb Lu O Nb O O O O O O Nb O Lu O Nb O O O Lu O Lu O", "tags": "111010011110011110000000011011011100110100001000111110100110100100001011222122221211212122112121111122112111112221121122112212211222121112221221111111111111111111111111", "positions_angstrom": [[2.248, 1.564, 11.952], [9.601, 9.355, 11.705], [6.01, 6.224, 8.885], [5.727, 4.44, 7.119], [4.364, 8.786, 11.299], [9.86, 3.636, 5.719], [4.069, 10.345, 7.457], [9.214, 9.713, 10.19], [8.11, 10.196, 15.122], [8.474, 4.376, 11.214], [8.294, 9.02, 12.603], [3.89, 1.062, 5.115], [5.192, 7.603, 5.903], [6.107, 2.432, 10.212], [0.556, 5.226, 9.925], [3.217, 5.765, 8.976], [1.592, 6.115, 9.096], [2.062, 2.992, 5.468], [9.553, 6.292, 5.877], [6.739, 4.906, 8.276], [4.602, 10.347, 5.912], [10.162, 10.208, 6.345], [0.714, 2.523, 7.655], [4.682, 3.587, 5.031], [3.867, 2.398, 7.374], [8.156, 7.457, 10.356], [3.099, 6.494, 16.07], [0.279, 1.008, 5.547], [9.136, 2.456, 9.301], [8.462, 8.576, 9.222], [3.622, 2.554, 5.754], [1.662, 7.509, 9.991], [4.771, 2.487, 11.199], [6.876, 8.45, 13.187], [6.201, 0.14, 6.08], [4.479, 6.776, 8.747], [1.688, 7.552, 11.607], [0.731, 1.094, 9.908], [4.22, 1.172, 8.399], [3.157, 1.195, 9.578], [7.399, 4.626, 5.143], [4.439, 8.884, 5.205], [8.222, 4.952, 7.59], [5.248, 6.187, 5.108], [5.696, 1.352, 9.054], [1.017, 6.368, 7.584], [5.783, 4.693, 5.526], [9.318, 7.638, 8.212], [1.64, 6.229, 12.497], [0.703, 1.365, 11.456], [4.392, 10.405, 11.4], [3.638, 1.312, 11.11], [0.135, 8.11, 11.901], [8.778, 4.847, 6.043], [7.392, 1.996, 11.109], [7.301, 9.563, 6.582], [8.658, 9.953, 5.804], [9.102, 0.684, 14.444], [5.653, 8.338, 12.179], [10.303, 7.266, 6.968], [6.523, 3.794, 9.45], [10.142, 0.188, 7.899], [4.367, 7.405, 7.273], [8.769, 2.868, 10.861], [7.586, 9.566, 8.185], [0.325, 8.695, 6.314], [10.347, 1.604, 8.666], [0.586, 2.57, 6.04], [0.125, 0.042, 12.283], [6.732, 8.081, 6.18], [6.666, 9.63, 14.375], [4.43, 8.009, 9.88], [8.917, 9.023, 21.768], [5.418, 6.3, 21.967], [1.919, 7.774, 23.353], [3.551, 7.572, 19.995], [3.66, 1.378, 23.777], [0.164, -0.062, 22.247], [5.411, 3.77, 21.771], [0.165, 5.186, 22.254], [9.001, 4.895, 18.232], [5.42, 7.773, 23.358], [3.753, 4.914, 20.025], [8.89, 8.756, 15.377], [7.166, -0.064, 22.254], [2.535, 1.587, 14.665], [7.164, 1.376, 23.782], [7.164, 2.419, 20.001], [0.168, 9.069, 23.72], [1.916, 6.299, 21.965], [10.37, 6.405, 16.256], [8.991, 3.506, 19.651], [1.914, 1.05, 21.961], [4.57, 8.193, 15.151], [8.912, 2.522, 23.358], [1.847, 8.904, 19.698], [3.734, -0.313, 20.095], [5.555, -0.32, 18.21], [7.225, 0.983, 18.518], [1.881, 5.086, 18.202], [1.912, 2.522, 23.354], [7.171, 9.069, 23.73], [1.396, 4.13, 15.126], [7.165, 0.21, 16.389], [3.667, 6.63, 23.777], [6.933, 7.625, 19.618], [0.393, 2.431, 19.551], [5.452, 3.55, 19.628], [10.505, 0.852, 18.28], [3.529, 6.273, 18.414], [0.164, 1.375, 23.778], [3.666, 5.187, 22.252], [8.917, 6.3, 21.966], [3.761, 0.961, 18.372], [2.012, 3.604, 19.615], [8.915, 1.053, 21.965], [10.608, 6.22, 18.377], [0.197, 7.637, 19.846], [3.67, 9.072, 23.728], [0.169, 6.627, 23.781], [8.844, 2.144, 18.143], [8.85, 8.744, 19.662], [5.423, 9.02, 21.772], [5.416, 1.049, 21.968], [7.096, 4.922, 19.97], [8.919, 7.773, 23.355], [7.165, 5.185, 22.255], [0.19, 4.901, 20.125], [1.945, -0.083, 18.349], [3.665, -0.064, 22.251], [7.155, 3.818, 23.732], [1.922, 9.021, 21.767], [4.314, 4.11, 15.243], [5.412, 2.524, 23.356], [7.166, -0.345, 20.144], [10.622, -0.367, 20.131], [5.274, 8.759, 19.701], [8.906, 3.772, 21.774], [7.169, 6.626, 23.782], [1.912, 3.771, 21.771], [7.317, 6.116, 18.233], [10.657, 3.818, 23.728], [3.661, 3.821, 23.729], [3.659, 2.37, 19.892], [10.085, 2.472, 11.789], [7.51, 5.591, 16.126], [5.676, 9.275, 16.341], [5.36, 5.998, 15.513], [6.99, 7.069, 14.032], [8.737, 6.826, 15.298], [0.448, 0.972, 16.45], [1.549, 8.738, 15.045], [2.952, 8.449, 12.06], [5.51, 2.194, 18.096], [6.667, 7.809, 16.788], [8.888, 10.105, 18.236], [2.868, 8.452, 16.294], [9.607, 6.265, 13.78], [0.736, 0.308, 14.594], [4.443, 8.087, 17.783], [2.792, 3.09, 15.64], [1.853, 7.728, 17.908], [3.818, -0.314, 16.437], [2.7, 2.571, 17.542], [9.574, 6.053, 11.216], [8.912, 7.391, 18.118], [1.249, 6.11, 14.579], [5.324, 5.392, 17.87]]}, "run_times": ["melt and quench of 2 cells with the learned potential PET-MAD, 64 runs (168 atoms): 2,389 to 7,216 s each on 4 vCPUs (AMD EPYC, Intel Xeon).", "r²SCAN relaxation, 128 runs (168 atoms): 129 to 948 s each on 16 vCPUs (AMD EPYC, Intel Xeon).", "HSE06 single point, 4 runs (168 atoms): 418 to 875 s each on 16 vCPUs (AMD EPYC, Intel Xeon)."]}